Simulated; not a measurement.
{"formula": "CH3CeO7S", "space_group": "P4_1", "property": "Bader charges", "method": {"name": "r²SCAN+U (U = 1 eV on Ce), with Bader's analysis of the density", "program": "our DFT code", "known_error": "In our tests on over 100 crystals, our DFT code's and VASP's mean charges of an element differed by 0.01 e in the median, and by about 0.3 e at most, in perchlorates, where our DFT code's match a calculation with all the electrons."}, "notes": ["Sites are numbered by element in the order of the structure's list, and are given only where an element's atoms differ by 0.05 e or more.", "A Bader charge is not an oxidation state: in a salt it's usually smaller, and in an alloy it also counts how the atoms share the space.", "Our own script averages the atoms' charges, and gives any maximum of the density on a bond between two like atoms of a non-metal or metalloid to those atoms.", "The remaining notes are on the crystal's structure and ground state.", "In our tests on UO₂, CeO₂ and CeF₃, the gap in r²SCAN+U was about 1 to 3 eV too narrow (against the measured gaps in Chen and Kaltsoyannis, J. Phys. Chem. C 126, 11426, 2022; Lukens et al., Chemical Science, 2023; and Itoh et al., Journal of Luminescence, 2009).", "r²SCAN+U can choose the wrong magnetic order, or give one to a crystal that really has none."], "caution": "The crystal's structure or ground state is in some doubt; see the notes after the results.", "structure": {"cell": {"a": 6.985, "c": 11.774}, "sites": [["Ce", "4a", 0.1102, 0.3598, 0], ["H", "4a", 0.0103, 0.8438, 0.0417], ["H", "4a", 0.1744, 0.5956, 0.2265], ["H", "4a", 0.3747, 0.5378, 0.1812], ["C", "4a", 0.0967, 0.8501, 0.9641], ["S", "4a", 0.2498, 0.3865, 0.6913], ["O", "4a", 0.012, 0.8532, 0.6761], ["O", "4a", 0.1305, 0.4618, 0.5989], ["O", "4a", 0.1293, 0.3404, 0.7905], ["O", "4a", 0.1409, 0.6972, 0.9144], ["O", "4a", 0.211, 0.6545, 0.4011], ["O", "4a", 0.2429, 0.5628, 0.1575], ["O", "4a", 0.3939, 0.5345, 0.723]], "relaxed_in": "r²SCAN+U (U = 1 eV on Ce)", "starting_structure": "a measured one from the Crystallography Open Database"}, "values": {"mean_charges_e": {"Ce": 2.36, "H": 0.46, "C": 1.69, "S": 4.11, "O": -1.36}, "charges_of_unlike_sites_e": {"H1": 0.11, "H2": 0.63, "H3": 0.64, "O1": -1.3, "O2": -1.44, "O3": -1.43, "O4": -1.28, "O5": -1.42, "O6": -1.25, "O7": -1.42}, "mean_basin_volumes_Å3": {"Ce": 17.4, "H": 3.1, "C": 6.4, "S": 3.4, "O": 15.3}}, "ground_state": {"method": "r²SCAN+U", "program": "our DFT code", "energy_above_hull_meV_per_atom": 42, "magnetic_order": "ferromagnetic", "kind_of_order_is_decided_in_this_method": false}, "notes_on_the_results": {"notes": ["The remaining notes are on the crystal's structure and ground state.", "The magnetic order is undecided, since the lowest states are too close to rank with confidence."]}, "run_times": {"this_property": ["Our DFT code, r²SCAN+U single point with Bader charges (52 atoms, 64 k-points, spin-polarised): 3.1 min on 16 vCPUs (AMD EPYC)."]}}